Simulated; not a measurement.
{"material": "amorphous SiO₂/largely crystalline HfO₂ with an oxide layer of 75% P and 25% Pr", "family": "dipole layers between amorphous silica and largely crystalline hafnia", "design": {"dopant": "P", "codopant": "Pr", "share": 25}, "added_cations_1e14_per_cm2": {"P": 5.44, "Pr": 1.81}, "method": "Learned potentials made this structure. NEP89 quenched the two films, and PET-MAD relaxed them, and then, with every mass set to 25 u, melted the middle of the stack at 5000 K, held it at 3200 K for 4.5 ps, cooled it to 1400 K in 9 ps and then to 100 K, and relaxed it. r²SCAN in our DFT code at 500 eV (PAW, Γ point, dipole correction) then relaxed it for up to 12 steps, towards 0.12 eV/Å. Atoms tagged 0 stayed where the potentials put them, and those tagged 2 moved as one body. The undoped stacks' and crystalline oxides' values were calculated beforehand in our DFT code, with the same PAW files. A threshold shift is the vacuum step of a blank, which is the same stack with a layer of HfO₂, less this stack's. The learned potential is poor for open 4f shells, so it melted La in place of Pr, and only the DFT relaxation tells the two apart. There Pr is trivalent, with its 4f electrons held in the core, so their levels are left out of the gap. In trials with P alone, no chain of bonds joined the silica to the hafnia in 3 of 16 cells. The shift of such a cell is that of two separate faces with the oxide between them, and not of a bonded gate stack.", "check_against_measurements": "This method missed its check: for six elements, differences between mean shifts were 0.32 V off, where 0.25 was allowed and predicting no change gives 0.44. That supports a large change's direction, and not its size. The other quantities are unchecked. No measured shift was compared for P. No measured shift was compared for Pr.", "limits": "There is no silicon channel, gate metal or fixed charge, and the layer was put at the interface by hand. The potentials have no explicit long-range electrostatics. PET-MAD's energies favour large dipoles more than r²SCAN's do, so it probably exaggerates differences between layers. The slab's free faces can set its gap. The melt's height is fixed by an assumed volume for each oxide, which the added thickness mostly repeats.", "note": "This is one small glass. Its step scatters from glass to glass by 0.6 to 1.2 V, depending on the layer, so only the mean of many is a prediction. A state's shares are as our DFT code divides it among the atoms, and another division would give other shares.", "caution": "Some of these results are doubtful; see the notes after them.", "zero_of_the_shifts": "The blank only adds HfO₂ to HfO₂, which should shift nothing, yet its vacuum step lies 0.26 ± 0.05 V from that of the stack with no layer, for an unknown cause. So the zero of these shifts is unsure by about that much, and those from the blank were mostly more negative than the measured ones.", "threshold_shift_of_all_cells_V": {"mean": -0.481, "standard_error": 0.098, "cells": 127, "mean_from_the_stack_with_no_layer": -0.208}, "r2SCAN": {"vacuum_step_hafnia_less_silica_eV": -2.779, "slab_gap_eV": 1.121, "highest_filled_state_shares": {"Si": 0.06, "O": 0.94, "Hf": 0.0, "P": 0.0, "Pr": 0.0}, "lowest_empty_state_shares": {"Si": 0.0, "O": 0.39, "Hf": 0.6, "P": 0.0, "Pr": 0.01}, "threshold_shift_V": 1.375, "largest_force_left_eV_per_angstrom": 0.059, "dopants": {"P": {"effective_coordination_number": 3.9, "oxygen_bond_angstrom": 1.538, "share_of_its_oxygens_on_Si": 0.27, "share_of_its_oxygens_on_Hf": 0.27}, "Pr": {"effective_coordination_number": 5.07, "oxygen_bond_angstrom": 2.367, "share_of_its_oxygens_on_Si": 0.2, "share_of_its_oxygens_on_Hf": 0.1}}, "Si_O_Si_bridges": 44, "oxygens_on_one_Si": 8, "O_O_bonds": 0}, "structure_from_the_learned_potentials": {"cell_angstrom": [10.5, 10.5, 30.0], "elements": "Si O Si O O Si Si O Si O O O O Si O Si O O O O Si O Si O O Si Si Si O O O O Si O O Si O O O Si O O O Si O Si O O O O O O O Si Si O O O O O O O Si Si Si O Si O O Si O O O Hf O O O Hf Hf O Hf O O O O O O O O O O Hf O O O Hf O O O Hf O O O O O Hf O O O Hf O Hf O Hf Hf O Hf O O O O O Hf Hf O Hf Hf O O O Hf O Hf Hf O O Hf O O O Hf O Hf Hf P O O O O P O P O Pr O O Pr O P P O O O O O O O O P O", "tags": "00001100011011111111101000011110101011010100110101001100111000000000110012211121221212212221111111212211222122122122121112221111221221122122211111111111111111111111111111", "positions_angstrom": [[4.75, 7.036, 8.6], [2.42, 5.132, 5.854], [0.911, 1.338, 6.118], [9.968, 1.146, 5.35], [8.108, 1.864, 12.141], [7.3, 5.607, 9.298], [4.015, 5.354, 6.231], [6.361, 6.863, 8.81], [9.177, 10.267, 5.782], [10.139, 7.883, 9.754], [7.186, 10.285, 13.394], [8.077, 5.046, 7.952], [2.121, 3.235, 12.588], [3.653, 0.949, 10.455], [6.227, 4.664, 10.12], [8.4, 9.291, 12.921], [4.835, 4.044, 12.451], [2.422, 9.997, 15.774], [4.28, 0.961, 9.006], [1.962, 8.952, 9.326], [2.134, 4.788, 9.302], [4.184, 5.686, 7.84], [3.01, 8.611, 10.49], [8.884, 2.545, 8.064], [4.571, 6.675, 5.443], [6.017, 2.934, 6.206], [1.333, 4.062, 6.447], [7.422, 1.401, 13.5], [2.12, 8.052, 11.735], [5.02, 6.356, 11.851], [3.649, 9.94, 11.05], [9.097, 10.41, 7.422], [1.344, 2.8, 11.201], [2.568, 8.235, 5.462], [4.495, 1.675, 11.618], [8.727, 3.839, 7.091], [8.2, 8.211, 11.73], [6.842, 1.071, 9.809], [7.56, 3.459, 6.002], [9.298, 7.273, 10.983], [10.188, 4.301, 6.454], [6.031, 2.131, 13.716], [1.618, 2.688, 5.612], [0.97, 7.788, 8.815], [1.636, 6.318, 9.029], [9.38, 1.126, 11.419], [4.386, 8.223, 7.539], [2.194, 1.667, 10.433], [6.209, 0.022, 7.458], [9.627, 0.744, 9.87], [0.701, 8.116, 7.28], [10.209, 9.089, 5.262], [1.091, 4.144, 10.37], [4.711, 2.511, 12.924], [6.171, 10.5, 5.828], [0.667, 1.459, 7.718], [8.465, 6.028, 10.385], [8.209, 1.847, 14.911], [4.022, 7.506, 9.94], [5.818, 1.536, 5.367], [7.659, 10.104, 5.252], [1.819, 3.884, 7.969], [4.148, 8.184, 5.916], [5.887, 1.155, 8.568], [1.2, 8.951, 5.976], [4.926, 4.071, 5.814], [9.696, 1.158, 8.308], [5.078, 9.391, 5.327], [10.451, 2.27, 11.72], [4.911, 4.978, 11.049], [1.77, 10.483, 5.988], [5.759, 2.565, 7.777], [1.538, 7.639, 21.095], [4.265, 2.391, 24.323], [0.265, 9.395, 22.735], [9.103, 5.671, 18.66], [1.327, 3.906, 20.951], [5.52, 9.489, 20.47], [6.931, 7.641, 23.221], [1.369, 2.069, 19.065], [4.268, 5.89, 24.322], [3.122, 0.642, 24.745], [9.589, 0.39, 20.244], [5.564, 7.64, 24.693], [1.448, 5.951, 18.589], [0.267, 5.893, 22.735], [5.515, 9.394, 22.737], [1.26, 8.342, 14.032], [0.312, 4.141, 24.69], [8.041, 2.391, 22.932], [8.043, 5.892, 22.93], [2.516, 7.408, 19.482], [6.653, 5.975, 19.06], [8.437, 1.09, 17.286], [8.98, 2.897, 19.742], [5.407, 6.047, 20.632], [4.218, 0.539, 20.978], [1.461, 0.56, 21.12], [8.371, 4.142, 24.743], [7.709, 4.17, 18.832], [5.512, 2.393, 22.736], [3.123, 7.642, 24.744], [2.163, 3.657, 17.244], [6.64, 7.68, 21.059], [0.262, 2.39, 22.732], [9.517, 2.39, 24.32], [3.121, 4.142, 24.748], [3.59, 7.994, 15.107], [5.563, 4.14, 24.692], [9.52, 9.391, 24.323], [6.769, 0.704, 21.012], [9.516, 5.89, 24.32], [0.315, 0.643, 24.692], [7.955, 0.822, 19.24], [1.68, 4.142, 23.219], [2.793, 9.392, 22.933], [2.817, 0.653, 19.524], [5.516, 5.891, 22.735], [1.904, 9.332, 19.168], [4.342, 7.876, 20.152], [6.578, 2.349, 19.02], [8.374, 0.644, 24.747], [4.267, 9.392, 24.322], [6.93, 0.642, 23.222], [4.49, 10.236, 18.596], [0.182, 9.165, 20.571], [2.313, 4.057, 19.215], [3.795, 2.668, 19.551], [2.79, 2.392, 22.934], [2.794, 5.891, 22.933], [5.4, 2.301, 20.653], [5.563, 0.643, 24.694], [1.68, 0.641, 23.218], [10.411, 6.655, 17.367], [3.658, 5.48, 19.834], [8.042, 9.392, 22.939], [1.682, 7.642, 23.219], [9.983, 8.222, 18.674], [8.373, 7.639, 24.747], [0.314, 7.643, 24.691], [6.929, 4.142, 23.219], [6.382, 4.166, 20.922], [8.189, 7.526, 19.463], [0.166, 2.225, 20.642], [1.854, 4.349, 15.93], [1.471, 0.988, 13.653], [3.557, 4.687, 10.147], [9.562, 10.27, 12.344], [6.81, 6.74, 14.729], [7.602, 2.003, 16.359], [10.429, 7.013, 12.249], [1.361, 7.284, 12.82], [9.209, 7.915, 21.026], [4.601, 6.109, 14.003], [8.661, 8.449, 14.31], [7.761, 3.464, 16.881], [4.852, 10.12, 16.327], [3.108, 4.999, 15.433], [2.179, 8.561, 15.38], [7.673, 7.797, 15.383], [7.189, 9.397, 19.142], [2.102, 6.082, 13.236], [1.411, 7.808, 16.463], [6.788, 8.87, 16.022], [3.632, 2.275, 14.17], [6.159, 1.538, 16.342], [1.399, 3.153, 14.968], [8.65, 7.209, 16.417], [2.08, 2.29, 13.845], [0.588, 5.194, 16.047]]}, "structure_after_r2SCAN": {"cell_angstrom": [10.5, 10.5, 30.0], "elements": "Si O Si O O Si Si O Si O O O O Si O Si O O O O Si O Si O O Si Si Si O O O O Si O O Si O O O Si O O O Si O Si O O O O O O O Si Si O O O O O O O Si Si Si O Si O O Si O O O Hf O O O Hf Hf O Hf O O O O O O O O O O Hf O O O Hf O O O Hf O O O O O Hf O O O Hf O Hf O Hf Hf O Hf O O O O O Hf Hf O Hf Hf O O O Hf O Hf Hf O O Hf O O O Hf O Hf Hf P O O O O P O P O Pr O O Pr O P P O O O O O O O O P O", "tags": "00001100011011111111101000011110101011010100110101001100111000000000110012211121221212212221111111212211222122122122121112221111221221122122211111111111111111111111111111", "positions_angstrom": [[4.75, 7.036, 8.6], [2.42, 5.132, 5.854], [0.911, 1.338, 6.118], [9.968, 1.146, 5.35], [8.179, 1.786, 12.101], [7.28, 5.58, 9.277], [4.015, 5.354, 6.231], [6.361, 6.863, 8.81], [9.177, 10.267, 5.782], [10.11, 7.869, 9.716], [7.078, 10.184, 13.242], [8.077, 5.046, 7.952], [2.202, 3.015, 12.608], [3.726, 0.866, 10.426], [6.202, 4.639, 10.092], [8.308, 9.18, 12.831], [4.794, 3.958, 12.398], [2.276, 9.612, 15.954], [4.279, 0.892, 8.956], [1.946, 8.936, 9.373], [2.094, 4.753, 9.321], [4.184, 5.686, 7.84], [3.006, 8.565, 10.518], [8.884, 2.545, 8.064], [4.571, 6.675, 5.443], [6.017, 2.934, 6.206], [1.333, 4.062, 6.447], [7.442, 1.274, 13.403], [2.123, 8.021, 11.789], [4.956, 6.28, 11.837], [3.7, 9.87, 11.057], [9.097, 10.41, 7.422], [1.396, 2.681, 11.199], [2.568, 8.235, 5.462], [4.618, 1.566, 11.573], [8.727, 3.839, 7.091], [8.137, 8.13, 11.625], [6.827, 1.089, 9.799], [7.56, 3.459, 6.002], [9.273, 7.215, 10.916], [10.188, 4.301, 6.454], [6.185, 2.211, 13.654], [1.618, 2.688, 5.612], [0.97, 7.788, 8.815], [1.59, 6.292, 9.08], [9.432, 1.013, 11.408], [4.386, 8.223, 7.539], [2.273, 1.601, 10.408], [6.209, 0.022, 7.458], [9.682, 0.701, 9.858], [0.701, 8.116, 7.28], [10.209, 9.089, 5.262], [1.098, 4.045, 10.412], [4.822, 2.418, 12.861], [6.171, 10.5, 5.828], [0.667, 1.459, 7.718], [8.465, 5.945, 10.362], [8.27, 1.457, 14.849], [3.99, 7.451, 9.939], [5.818, 1.536, 5.367], [7.659, 10.104, 5.252], [1.819, 3.884, 7.969], [4.148, 8.184, 5.916], [5.887, 1.155, 8.568], [1.2, 8.951, 5.976], [4.926, 4.071, 5.814], [9.696, 1.158, 8.308], [5.078, 9.391, 5.327], [10.562, 2.077, 11.794], [4.881, 4.918, 11.009], [1.77, 10.483, 5.988], [5.759, 2.565, 7.777], [1.427, 7.016, 20.966], [4.11, 1.735, 24.194], [0.11, 8.739, 22.606], [8.954, 5.098, 18.458], [1.19, 3.266, 20.859], [5.388, 8.858, 20.312], [6.776, 6.985, 23.091], [1.234, 1.482, 18.918], [4.112, 5.234, 24.193], [2.967, -0.014, 24.616], [9.468, -0.242, 20.113], [5.409, 6.984, 24.564], [1.28, 5.345, 18.496], [0.112, 5.237, 22.606], [5.36, 8.738, 22.607], [1.178, 8.122, 14.078], [0.157, 3.485, 24.56], [7.886, 1.735, 22.802], [7.888, 5.236, 22.8], [2.39, 6.788, 19.337], [6.521, 5.338, 18.957], [8.363, 0.547, 17.187], [8.856, 2.282, 19.656], [5.272, 5.423, 20.505], [4.08, -0.108, 20.843], [1.34, -0.062, 20.983], [8.216, 3.486, 24.614], [7.597, 3.56, 18.753], [5.357, 1.737, 22.607], [2.968, 6.986, 24.615], [2.273, 3.171, 17.137], [6.501, 7.046, 20.943], [0.107, 1.734, 22.603], [9.361, 1.734, 24.19], [2.965, 3.486, 24.618], [3.506, 7.714, 15.122], [5.407, 3.484, 24.563], [9.364, 8.734, 24.194], [6.637, 0.065, 20.879], [9.361, 5.234, 24.191], [0.16, -0.014, 24.563], [7.836, 0.193, 19.111], [1.525, 3.486, 23.09], [2.638, 8.736, 22.804], [2.686, 0.043, 19.383], [5.36, 5.235, 22.606], [1.785, 8.714, 19.058], [4.25, 7.235, 19.93], [6.456, 1.722, 18.892], [8.218, -0.013, 24.618], [4.112, 8.736, 24.192], [6.775, -0.014, 23.092], [4.407, 9.66, 18.471], [0.053, 8.525, 20.426], [2.179, 3.461, 19.119], [3.656, 2.055, 19.463], [2.635, 1.736, 22.805], [2.639, 5.234, 22.804], [5.274, 1.662, 20.518], [5.408, -0.013, 24.565], [1.524, -0.015, 23.088], [10.285, 6.09, 17.197], [3.504, 4.864, 19.757], [7.887, 8.736, 22.81], [1.526, 6.986, 23.089], [9.851, 7.624, 18.564], [8.218, 6.983, 24.617], [0.159, 6.987, 24.562], [6.774, 3.486, 23.089], [6.251, 3.524, 20.814], [8.066, 6.902, 19.348], [0.043, 1.589, 20.51], [1.868, 3.838, 15.829], [1.806, 0.568, 13.427], [3.53, 4.634, 10.126], [9.527, 10.138, 12.338], [6.771, 6.433, 14.496], [7.578, 1.492, 16.25], [10.401, 6.949, 12.187], [1.325, 7.169, 12.777], [9.083, 7.27, 20.912], [4.506, 5.882, 13.946], [8.518, 8.291, 14.205], [7.693, 2.933, 16.825], [4.763, 9.69, 16.197], [3.042, 4.579, 15.28], [2.066, 8.213, 15.433], [7.612, 7.462, 15.212], [7.084, 8.77, 19.023], [2.056, 5.946, 13.154], [1.349, 7.298, 16.428], [6.697, 8.423, 15.979], [3.782, 2.023, 14.103], [6.141, 1.037, 16.131], [1.463, 2.585, 14.924], [8.656, 6.798, 16.145], [2.247, 1.918, 13.728], [0.555, 4.614, 15.97]]}, "notes_on_the_results": {"known_limit": "Where our DFT code holds a lanthanide's 4f shell in the core, it uses pslibrary's PAW files with an added f projector. That projector was set by agreement with VASP, so a repeat in VASP isn't wholly independent. "}, "run_times": ["melt and quench of 2 cells with the learned potential PET-MAD, 64 runs (170 atoms): 2,153 to 7,219 s each on 4 vCPUs (AMD EPYC, Intel Xeon).", "r²SCAN relaxation in our DFT code, 128 runs (170 atoms): 154 to 1,458 s each on 16 vCPUs (AMD EPYC, Intel Xeon).", "HSE06 single point in our DFT code, 4 runs (170 atoms): 589 to 889 s each on 16 vCPUs (AMD EPYC, Intel Xeon)."]}